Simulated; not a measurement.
{"formula": "FeCO3", "space_group": "C2/c", "property": "Raman spectrum", "method": {"name": "harmonic modes at Γ, from force constants by displacements in r²SCAN+U", "program": "The DFT code, with our own scripts for the modes and their symmetries", "known_error": "In our tests on 11 magnets with a gap, ten of them with a U, half of 62 measured Raman lines were met within 1.2%, and nine in ten within 3.8%."}, "notes": ["Only a few kinds of bond are examined in naming a mode's motion, so it may also stretch others.", "The magnetic order has less symmetry than the atoms, and the modes are averaged over its domains, so any splitting that it causes is left out.", "Scattering by magnons is left out.", "The remaining notes are on the crystal's structure and ground state.", "In our tests on oxides, the gap in r²SCAN with a U missed measured ones by 0.5 eV on average, and was about as often too wide as too narrow.", "r²SCAN+U can choose the wrong magnetic order, or give one to a crystal that really has none.", "With a U, an order of the d orbitals can distort a crystal far more than it really does."], "structure": {"cell": {"a": 8.058, "b": 4.747, "c": 5.788, "beta": 117.78}, "sites": [["Fe", "4c", 0.25, 0.25, 0], ["C", "4e", 0, 0.2476, 0.25], ["O", "4e", 0, 0.9765, 0.25], ["O", "8f", 0.1376, 0.3827, 0.2484]], "relaxed_in": "r²SCAN+U (U = 2.5 eV on Fe)", "starting_structure": "a measured one from the Crystallography Open Database"}, "values": {"lines_allowed_by_symmetry": 12, "strongest_line_cm-1": null, "strongest_line_percent_of_area": null, "strongest_line_efficiency_1e-9_per_cm_per_sr": null, "total_efficiency_1e-9_per_cm_per_sr": null, "lines": [{"frequency_cm-1": 130, "symmetry": "Bg", "kinetic_energy_and_motion": "O 86%; shifts CO₃ groups"}, {"frequency_cm-1": 196, "symmetry": "Ag", "kinetic_energy_and_motion": "O 82%, C 18%; shifts CO₃ groups"}, {"frequency_cm-1": 270, "symmetry": "Bg", "kinetic_energy_and_motion": "O 96%; turns CO₃ groups"}, {"frequency_cm-1": 276, "symmetry": "Ag", "kinetic_energy_and_motion": "O 99%; turns CO₃ groups"}, {"frequency_cm-1": 278, "symmetry": "Bg", "kinetic_energy_and_motion": "O 93%; turns CO₃ groups"}, {"frequency_cm-1": 397, "symmetry": "Bg", "kinetic_energy_and_motion": "O 86%; stretches Fe–O"}, {"frequency_cm-1": 703, "symmetry": "Ag", "kinetic_energy_and_motion": "O 94%; bends CO₃ groups"}, {"frequency_cm-1": 712, "symmetry": "Bg", "kinetic_energy_and_motion": "O 90%; bends CO₃ groups"}, {"frequency_cm-1": 854, "symmetry": "Bg", "kinetic_energy_and_motion": "C 75%, O 25%; bends CO₃ groups"}, {"frequency_cm-1": 1092, "symmetry": "Ag", "kinetic_energy_and_motion": "O 100%; stretches C–O symmetrically"}, {"frequency_cm-1": 1343, "symmetry": "Bg", "kinetic_energy_and_motion": "C 76%, O 24%; stretches C–O antisymmetrically"}, {"frequency_cm-1": 1385, "symmetry": "Ag", "kinetic_energy_and_motion": "C 75%, O 25%; stretches C–O antisymmetrically"}], "optical_modes_by_where_symmetry_allows_them": {"Raman": "5Ag + 7Bg", "infrared": "7Au + 8Bu"}}, "ground_state": {"method": "r²SCAN+U", "program": "dft", "energy_above_hull_meV_per_atom": 0, "magnetic_order": "antiferromagnetic"}, "notes_on_the_results": {"notes": ["The lines' areas aren't calculated. The DFT code gives a magnet's only in a GGA, and in PBEsol without a U this one has no gap, or almost none.", "A separate calculation of its harmonic spectrum, by frozen waves, found no imaginary mode at its own wavevectors.", "The remaining notes are on the crystal's structure and ground state.", "The crystal's relaxation began in space group R-3c with 10 atoms in the primitive cell, and didn't keep that symmetry."]}, "run_times": {"this_property": ["r²SCAN+U finite-difference Γ-point phonons with their ground state (10 atoms, 100 k-points, spin-polarised): 10 min on 16 vCPUs (AMD EPYC).", "PBEsol single point (10 atoms, 100 k-points, spin-polarised): 22 s on 4 vCPUs (AMD EPYC).", "Together these used 2.7 vCPU-hours."]}}